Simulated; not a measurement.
{"formula": "PdPt8Cu2", "space_group": "C2/m", "property": "relaxed structure and formation energy", "method": {"name": "r²SCAN", "program": "dft", "known_error": "On alloys and other crystals with few anions or none in our tests, it missed measured formation enthalpies by 0.05 eV per atom and volumes by 1.5% on average. Its competing phases and elements may have used any of our builds. Put on one zero, their energies agreed within 0.13 meV per atom in nine of ten, but about one magnetic run in fifty ended in another state."}, "notes": ["A learned potential took the relaxation's first steps, and DFT finished it. No distortion of lower symmetry was looked for, except any that an order of spins or orbitals brings, so the crystal may be unstable against one.", "The values with spin–orbit coupling rest on a further run, with no atom moved. All the others leave it out.", "The hull is built from a list of measured and predicted phases of these elements, in the same method. Most of those were relaxed by a learned potential and then loosely by DFT, which in a few left the potential's cell as it was.", "In our tests the cohesive energies of 22 transition metals missed by 0.4 eV per atom on average, and a compound carries its elements' errors in proportion.", "The states at the Fermi level are averaged over about 0.1 eV.", "A label such as Pt1 counts that element's sites, in the structure's order.", "The formation energy is relative to fcc Pd (ferromagnetic in r²SCAN, unlike the real metal; the moments lower that metal by about 10 meV per Pd atom), fcc Pt and fcc Cu.", "Our list of phases has no other structure of this formula, so none was compared."], "structure": {"cell": {"a": 13.985, "b": 3.88, "c": 6.139, "beta": 105.04}, "sites": [["Pd", "2a", 0, 0, 0], ["Pt", "4i", 0.0962, 0, 0.4539], ["Pt", "4i", 0.1833, 0, 0.9109], ["Pt", "4i", 0.3594, 0, 0.8061], ["Pt", "4i", 0.4513, 0, 0.2753], ["Cu", "4i", 0.2721, 0, 0.3658]], "relaxed_in": "r²SCAN", "before_relaxation": {"source": "a calculated one from the Alexandria database", "space_group": "C2/m", "cell": {"a": 14.119, "b": 3.927, "c": 6.182, "beta": 104.92}, "sites": [["Pd", "2a", 0, 0, 0], ["Pt", "4i", 0.0959, 0, 0.4544], ["Pt", "4i", 0.1835, 0, 0.9107], ["Pt", "4i", 0.3597, 0, 0.8066], ["Pt", "4i", 0.4515, 0, 0.2747], ["Cu", "4i", 0.272, 0, 0.3656]]}}, "values": {"formation_energy_eV_per_atom": -0.086, "energy_above_hull_meV_per_atom": 28, "cohesive_energy_eV_per_atom": 5.3, "band_gap_eV": 0.0, "states_at_fermi_level_per_eV_per_atom": 1.14, "unenhanced_sommerfeld_coefficient_mJ_per_K2_per_mol_of_atoms": 2.68, "density_g_per_cm3": 18.52, "volume_Å3_per_atom": 14.62, "magnetic_order": "none", "formation_energy_with_spin_orbit_eV_per_atom": -0.082, "band_gap_with_spin_orbit_eV": 0.0, "states_at_fermi_level_with_spin_orbit_per_eV_per_atom": 1.07, "dimensions_of_bonding": 3, "is_polar": false, "nearest_neighbours_Å": {"Pt–Cu": 2.65, "Pt–Pt": 2.68, "Pd–Pt": 2.76}, "neighbours": {"Pd": "12 Pt (4 at 2.76, 4 at 2.77 and 4 at 2.80 Å) [cuboctahedron]", "Pt1": "3 Cu (1 at 2.65 and 2 at 2.71 Å), 8 Pt at 2.68 to 2.89 Å and 1 Pd at 2.76 Å [cuboctahedron]", "Pt2": "8 Pt at 2.70 to 2.77 Å, 3 Cu at 2.75 Å and 1 Pd at 2.76 Å [cuboctahedron]", "Pt3": "3 Cu (1 at 2.66 and 2 at 2.69 Å), 7 Pt at 2.68 to 2.83 Å and 2 Pd at 2.80 Å [cuboctahedron]", "Pt4": "1 Cu at 2.70 Å, 9 Pt at 2.74 to 2.83 Å and 2 Pd at 2.77 Å [cuboctahedron]", "Cu": "10 Pt at 2.65 to 2.75 Å and 2 Cu at 2.72 Å [cuboctahedron]"}, "shortest_distances_of_other_pairs_Å": {"Pd–Pd": 3.88, "Pd–Cu": 3.88}, "lowest_mixture_of_other_formulas": [{"formula": "Pt3Cu", "space_group": "Cmmm", "share_of_atoms": 0.455, "formation_energy_eV_per_atom": -0.141, "structure_is_from": "Alexandria"}, {"formula": "Pd2Pt5Cu", "space_group": "I4/mmm", "share_of_atoms": 0.364, "formation_energy_eV_per_atom": -0.095, "structure_is_from": "Alexandria"}, {"formula": "Pt7Cu", "space_group": "Fm-3m", "share_of_atoms": 0.182, "formation_energy_eV_per_atom": -0.082, "structure_is_from": "the Materials Project"}], "energy_above_that_mixture_meV_per_atom": 28}, "notes_on_the_results": {"notes": ["No lower state came from starting with parallel or opposed spins."]}, "run_times": {"relaxation_and_ground_state": ["The learned potential PET-MAD, first guess at the structure, which DFT may not use (11 atoms): 12 s on 4 vCPUs (Intel Xeon).", "r²SCAN single point, 2 runs (11 atoms): 13 s (72 k-points, spin-polarised) and 14 s (200 k-points, light settings) on 4 vCPUs (AMD EPYC).", "r²SCAN single point, 22 runs (11 atoms): from 6 s to 22 s (both of those: 200 k-points, spin-polarised, light settings) on 16 vCPUs, summing to 3.7 min.", "r²SCAN relaxation (11 atoms, 240 k-points, 5 steps): 13 s on 16 vCPUs (AMD EPYC).", "r²SCAN single point with band energies (11 atoms, 336 k-points, bands at 372 k-points): 17 s on 16 vCPUs (AMD EPYC).", "r²SCAN single point with density of states (11 atoms, 135 k-points, 1,080-point k-mesh for the density of states): 6 s on 16 vCPUs (AMD EPYC).", "r²SCAN+SOC single point with density of states (11 atoms, 135 k-points, 1,080-point k-mesh for the density of states): 64 s on 16 vCPUs (Intel Xeon).", "Together these used 88 vCPU-minutes."]}}